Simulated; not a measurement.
{"material": "amorphous Pr₀.₈Hf₀.₂O₁.₆ on 4H-SiC", "family": "amorphous insulators on GaN and silicon carbide", "design": {"channel": "4H-SiC", "host": "Pr", "guest": "Hf", "share": 0.2, "nitrogen": 0}, "what": "one periodic stack of partly crystallised Pr₀.₈Hf₀.₂O₁.₆ and 4H-SiC(0001), with two interfaces", "formula": "Hf7Pr28C120H24O68Si120", "method": "Quenched from the melt with the learned potential PET-MAD, and partly relaxed in r²SCAN (our DFT code) with the channel's inner planes held. The barriers use this stack's line-up, HSE06 edges for the channel, and dielectric-dependent PBE0 edges for the vibrating glass. The channel is two mirrored halves, whose backs are capped with hydrogen and face each other across a gap.", "check_against_measurements": {"summary": "Barriers for holes were compared with 18 photoemission values from three groups, mostly of simple oxides on GaN. A change of insulator within one group's values was 0.63 eV off, against 1.03 eV for predicting no change, but among the metal oxides alone it was hardly better than predicting no change. Barriers for electrons failed the same check (1.6 eV off, no better than no change), and oxynitrides, the interface's own dipole and the other properties are unchecked.", "properties": {"barrier for holes": {"bar": "missed, with an error in a change of 0.63 eV, where 0.5 was allowed and predicting no change gives 1.03", "least_change_taken_as_resolved": "0.65 eV"}}, "failed": {"barrier for electrons": "an error in a change of 1.63 eV, against a bar of 0.50 and 1.60 for predicting no change"}}, "known_limit": "Against 12 measured cases on GaN and SiC, ten of this method's conduction edges were within about 0.8 eV, as often high as low. MgO's was about 3 eV too low, and that of an oxide of Al and Ti 1.5 eV too high. So a change in the barrier for electrons between insulators was no better than predicting none. Where our DFT code holds a lanthanide's 4f shell in the core, it uses pslibrary's PAW files with an added f projector. That projector was set by agreement with VASP, so a repeat in VASP isn't wholly independent.", "caveats": ["The learned potential treated Pr as La. DFT has Pr with its 4f shell in the core, so the edges leave out any 4f levels.", "By our own rule, a cell is partly crystallised if its cations' strongest Bragg peak is over half a perfect crystal's. Glassy ones have 0.15 to 0.4 of it, and some lie between.", "The hybrid's gaps of these glasses can miss those of real films by about 2 eV either way. Silica's is 9.9 eV against a measured 8.9 (Afanas'ev and Stesmans, 2000), and MgO's barriers on GaN are 2.3 eV for holes and 0.1 for electrons, against a measured 1.2 and 2.8 (Supardan and colleagues, 2019)."], "caution": "Some of these results are doubtful; see the notes after them.", "quench_ps": 13.8, "partly_crystallised": true, "strongest_bragg_peak_of_the_cations": 0.7, "barriers_ev": {"electrons": 0.006, "holes": 2.098}, "r2scan_gap_at_one_k_point_ev": 0.873, "largest_force_left_ev_angstrom": 0.056, "structure_from_learned_potential": {"lattice_angstrom": [[9.228, 5.328, 0.0], [-9.228, 5.328, 0.0], [0.0, 0.0, 46.024]], "sites_fractional": [["Si", 0.006, 0.5004, 0.5948], ["Si", 0.1763, 0.8329, 0.5957], ["Si", 0.9989, 0.0007, 0.5956], ["Si", 0.1618, 0.3273, 0.5961], ["Si", 0.335, 0.6653, 0.5956], ["Si", 0.331, 0.1654, 0.5961], ["Si", 0.5015, 0.499, 0.5975], ["Si", 0.6698, 0.8397, 0.5982], ["Si", 0.5063, 0.0128, 0.5949], ["Si", 0.6764, 0.3407, 0.5951], ["Si", 0.8443, 0.6681, 0.5985], ["Si", 0.8314, 0.1708, 0.5933], ["C", 0.1714, 0.6666, 0.5813], ["C", 0.3356, 0.0026, 0.5816], ["C", 0.1659, 0.1654, 0.5818], ["C", 0.334, 0.4971, 0.5831], ["C", 0.5025, 0.8375, 0.5835], ["C", 0.5019, 0.334, 0.5832], ["C", 0.6719, 0.6693, 0.5854], ["C", 0.8329, 0.0011, 0.5819], ["C", 0.6688, 0.173, 0.5799], ["C", 0.8411, 0.5059, 0.5817], ["C", 0.0056, 0.8347, 0.5835], ["C", 0.002, 0.3337, 0.581], ["Si", 0.1675, 0.6667, 0.5405], ["Si", 0.3335, 0.0005, 0.5407], ["Si", 0.1664, 0.1664, 0.5408], ["Si", 0.3333, 0.4991, 0.5413], ["Si", 0.5007, 0.8341, 0.5414], ["Si", 0.5, 0.3334, 0.5414], ["Si", 0.6679, 0.6672, 0.5421], ["Si", 0.8328, 0.9995, 0.5409], ["Si", 0.6666, 0.1678, 0.5399], ["Si", 0.8347, 0.5015, 0.5408], ["Si", 0.0007, 0.8331, 0.5415], ["Si", 0.0006, 0.3335, 0.5404], ["C", 0.1667, 0.5, 0.5272], ["C", 0.3333, 0.8333, 0.5272], ["C", 0.1667, 1.0, 0.5272], ["C", 0.3333, 0.3333, 0.5272], ["C", 0.5, 0.6667, 0.5272], ["C", 0.5, 0.1667, 0.5272], ["C", 0.6667, 0.5, 0.5272], ["C", 0.8333, 0.8333, 0.5272], ["C", 0.6667, 1.0, 0.5272], ["C", 0.8333, 0.3333, 0.5272], ["C", 0.0, 0.6667, 0.5272], ["C", 0.0, 0.1667, 0.5272], ["Si", 0.1667, 0.5, 0.486], ["Si", 0.3333, 0.8333, 0.486], ["Si", 0.1667, 1.0, 0.486], ["Si", 0.3333, 0.3333, 0.486], ["Si", 0.5, 0.6667, 0.486], ["Si", 0.5, 0.1667, 0.486], ["Si", 0.6667, 0.5, 0.486], ["Si", 0.8333, 0.8333, 0.486], ["Si", 0.6667, 1.0, 0.486], ["Si", 0.8333, 0.3333, 0.486], ["Si", 0.0, 0.6667, 0.486], ["Si", 0.0, 0.1667, 0.486], ["C", 0.1667, 0.6667, 0.4723], ["C", 0.3333, 0.0, 0.4723], ["C", 0.1667, 0.1667, 0.4723], ["C", 0.3333, 0.5, 0.4723], ["C", 0.5, 0.8333, 0.4723], ["C", 0.5, 0.3333, 0.4723], ["C", 0.6667, 0.6667, 0.4723], ["C", 0.8333, 0.0, 0.4723], ["C", 0.6667, 0.1667, 0.4723], ["C", 0.8333, 0.5, 0.4723], ["C", 0.0, 0.8333, 0.4723], ["C", 0.0, 0.3333, 0.4723], ["Si", 0.1667, 0.6667, 0.4313], ["Si", 0.3333, 0.0, 0.4313], ["Si", 0.1667, 0.1667, 0.4313], ["Si", 0.3333, 0.5, 0.4313], ["Si", 0.5, 0.8333, 0.4313], ["Si", 0.5, 0.3333, 0.4313], ["Si", 0.6667, 0.6667, 0.4313], ["Si", 0.8333, 0.0, 0.4313], ["Si", 0.6667, 0.1667, 0.4313], ["Si", 0.8333, 0.5, 0.4313], ["Si", 0.0, 0.8333, 0.4313], ["Si", 0.0, 0.3333, 0.4313], ["C", 1.0, 0.5, 0.4178], ["C", 0.1667, 0.8333, 0.4178], ["C", 0.0, 0.0, 0.4178], ["C", 0.1667, 0.3333, 0.4178], ["C", 0.3333, 0.6667, 0.4178], ["C", 0.3333, 0.1667, 0.4178], ["C", 0.5, 0.5, 0.4178], ["C", 0.6667, 0.8333, 0.4178], ["C", 0.5, 1.0, 0.4178], ["C", 0.6667, 0.3333, 0.4178], ["C", 0.8333, 0.6667, 0.4178], ["C", 0.8333, 0.1667, 0.4178], ["Si", 1.0, 0.5, 0.3766], ["Si", 0.1667, 0.8333, 0.3766], ["Si", 0.0, 0.0, 0.3766], ["Si", 0.1667, 0.3333, 0.3766], ["Si", 0.3333, 0.6667, 0.3766], ["Si", 0.3333, 0.1667, 0.3766], ["Si", 0.5, 0.5, 0.3766], ["Si", 0.6667, 0.8333, 0.3766], ["Si", 0.5, 1.0, 0.3766], ["Si", 0.6667, 0.3333, 0.3766], ["Si", 0.8333, 0.6667, 0.3766], ["Si", 0.8333, 0.1667, 0.3766], ["C", 0.1667, 0.6667, 0.3629], ["C", 0.3333, 0.0, 0.3629], ["C", 0.1667, 0.1667, 0.3629], ["C", 0.3333, 0.5, 0.3629], ["C", 0.5, 0.8333, 0.3629], ["C", 0.5, 0.3333, 0.3629], ["C", 0.6667, 0.6667, 0.3629], ["C", 0.8333, 0.0, 0.3629], ["C", 0.6667, 0.1667, 0.3629], ["C", 0.8333, 0.5, 0.3629], ["C", 0.0, 0.8333, 0.3629], ["C", 0.0, 0.3333, 0.3629], ["H", 0.1667, 0.6667, 0.3397], ["H", 0.3333, 0.0, 0.3397], ["H", 0.1667, 0.1667, 0.3397], ["H", 0.3333, 0.5, 0.3397], ["H", 0.5, 0.8333, 0.3397], ["H", 0.5, 0.3333, 0.3397], ["H", 0.6667, 0.6667, 0.3397], ["H", 0.8333, 0.0, 0.3397], ["H", 0.6667, 0.1667, 0.3397], ["H", 0.8333, 0.5, 0.3397], ["H", 0.0, 0.8333, 0.3397], ["H", 0.0, 0.3333, 0.3397], ["Si", 0.9934, 0.5029, 0.999], ["Si", 0.1595, 0.833, 0.0002], ["Si", 0.9985, 0.0024, 0.0044], ["Si", 0.1666, 0.3327, 0.9983], ["Si", 0.3279, 0.6651, 0.9999], ["Si", 0.3317, 0.1611, 0.0011], ["Si", 0.4957, 0.4998, 0.9989], ["Si", 0.6713, 0.8354, 0.9997], ["Si", 0.4997, 0.999, 0.9995], ["Si", 0.6621, 0.3322, 0.999], ["Si", 0.8266, 0.6644, 0.0002], ["Si", 0.8321, 0.1702, 0.9987], ["C", 0.1614, 0.6667, 0.0135], ["C", 0.3313, 0.9949, 0.0142], ["C", 0.1672, 0.1682, 0.0142], ["C", 0.33, 0.4989, 0.0134], ["C", 0.5002, 0.8323, 0.0129], ["C", 0.4975, 0.3331, 0.0133], ["C", 0.663, 0.6656, 0.0138], ["C", 0.8322, 0.0047, 0.0142], ["C", 0.6648, 0.1675, 0.0132], ["C", 0.8277, 0.4988, 0.0137], ["C", 0.9935, 0.8315, 0.0145], ["C", 0.9998, 0.3361, 0.0121], ["Si", 0.1657, 0.6665, 0.0544], ["Si", 0.3334, 0.9987, 0.0548], ["Si", 0.1668, 0.1674, 0.0551], ["Si", 0.3327, 0.4996, 0.0543], ["Si", 0.5, 0.8331, 0.0542], ["Si", 0.5, 0.3337, 0.0543], ["Si", 0.6656, 0.6661, 0.0546], ["Si", 0.8331, 0.001, 0.0551], ["Si", 0.6664, 0.167, 0.0543], ["Si", 0.8321, 0.4995, 0.0546], ["Si", 0.9988, 0.8329, 0.0553], ["Si", 0.0002, 0.3342, 0.0538], ["C", 0.1667, 0.5, 0.0683], ["C", 0.3333, 0.8333, 0.0683], ["C", 0.1667, 1.0, 0.0683], ["C", 0.3333, 0.3333, 0.0683], ["C", 0.5, 0.6667, 0.0683], ["C", 0.5, 0.1667, 0.0683], ["C", 0.6667, 0.5, 0.0683], ["C", 0.8333, 0.8333, 0.0683], ["C", 0.6667, 1.0, 0.0683], ["C", 0.8333, 0.3333, 0.0683], ["C", 0.0, 0.6667, 0.0683], ["C", 0.0, 0.1667, 0.0683], ["Si", 0.1667, 0.5, 0.1094], ["Si", 0.3333, 0.8333, 0.1094], ["Si", 0.1667, 1.0, 0.1094], ["Si", 0.3333, 0.3333, 0.1094], ["Si", 0.5, 0.6667, 0.1094], ["Si", 0.5, 0.1667, 0.1094], ["Si", 0.6667, 0.5, 0.1094], ["Si", 0.8333, 0.8333, 0.1094], ["Si", 0.6667, 1.0, 0.1094], ["Si", 0.8333, 0.3333, 0.1094], ["Si", 0.0, 0.6667, 0.1094], ["Si", 0.0, 0.1667, 0.1094], ["C", 0.1667, 0.6667, 0.1231], ["C", 0.3333, 0.0, 0.1231], ["C", 0.1667, 0.1667, 0.1231], ["C", 0.3333, 0.5, 0.1231], ["C", 0.5, 0.8333, 0.1231], ["C", 0.5, 0.3333, 0.1231], ["C", 0.6667, 0.6667, 0.1231], ["C", 0.8333, 0.0, 0.1231], ["C", 0.6667, 0.1667, 0.1231], ["C", 0.8333, 0.5, 0.1231], ["C", 0.0, 0.8333, 0.1231], ["C", 0.0, 0.3333, 0.1231], ["Si", 0.1667, 0.6667, 0.1641], ["Si", 0.3333, 0.0, 0.1641], ["Si", 0.1667, 0.1667, 0.1641], ["Si", 0.3333, 0.5, 0.1641], ["Si", 0.5, 0.8333, 0.1641], ["Si", 0.5, 0.3333, 0.1641], ["Si", 0.6667, 0.6667, 0.1641], ["Si", 0.8333, 0.0, 0.1641], ["Si", 0.6667, 0.1667, 0.1641], ["Si", 0.8333, 0.5, 0.1641], ["Si", 0.0, 0.8333, 0.1641], ["Si", 0.0, 0.3333, 0.1641], ["C", 1.0, 0.5, 0.1777], ["C", 0.1667, 0.8333, 0.1777], ["C", 0.0, 0.0, 0.1777], ["C", 0.1667, 0.3333, 0.1777], ["C", 0.3333, 0.6667, 0.1777], ["C", 0.3333, 0.1667, 0.1777], ["C", 0.5, 0.5, 0.1777], ["C", 0.6667, 0.8333, 0.1777], ["C", 0.5, 1.0, 0.1777], ["C", 0.6667, 0.3333, 0.1777], ["C", 0.8333, 0.6667, 0.1777], ["C", 0.8333, 0.1667, 0.1777], ["Si", 1.0, 0.5, 0.2188], ["Si", 0.1667, 0.8333, 0.2188], ["Si", 0.0, 0.0, 0.2188], ["Si", 0.1667, 0.3333, 0.2188], ["Si", 0.3333, 0.6667, 0.2188], ["Si", 0.3333, 0.1667, 0.2188], ["Si", 0.5, 0.5, 0.2188], ["Si", 0.6667, 0.8333, 0.2188], ["Si", 0.5, 1.0, 0.2188], ["Si", 0.6667, 0.3333, 0.2188], ["Si", 0.8333, 0.6667, 0.2188], ["Si", 0.8333, 0.1667, 0.2188], ["C", 0.1667, 0.6667, 0.2325], ["C", 0.3333, 0.0, 0.2325], ["C", 0.1667, 0.1667, 0.2325], ["C", 0.3333, 0.5, 0.2325], ["C", 0.5, 0.8333, 0.2325], ["C", 0.5, 0.3333, 0.2325], ["C", 0.6667, 0.6667, 0.2325], ["C", 0.8333, 0.0, 0.2325], ["C", 0.6667, 0.1667, 0.2325], ["C", 0.8333, 0.5, 0.2325], ["C", 0.0, 0.8333, 0.2325], ["C", 0.0, 0.3333, 0.2325], ["H", 0.1667, 0.6667, 0.2558], ["H", 0.3333, 0.0, 0.2558], ["H", 0.1667, 0.1667, 0.2558], ["H", 0.3333, 0.5, 0.2558], ["H", 0.5, 0.8333, 0.2558], ["H", 0.5, 0.3333, 0.2558], ["H", 0.6667, 0.6667, 0.2558], ["H", 0.8333, 0.0, 0.2558], ["H", 0.6667, 0.1667, 0.2558], ["H", 0.8333, 0.5, 0.2558], ["H", 0.0, 0.8333, 0.2558], ["H", 0.0, 0.3333, 0.2558], ["Pr", 0.2656, 0.6571, 0.8627], ["O", 0.3508, 0.3064, 0.8763], ["O", 0.6233, 0.12, 0.7712], ["Pr", 0.9665, 0.9073, 0.9366], ["Pr", 0.9405, 0.7682, 0.7332], ["Pr", 0.2858, 0.4745, 0.6648], ["Pr", 0.2922, 0.4299, 0.7911], ["O", 0.1967, 0.8281, 0.6311], ["O", 0.5951, 0.3334, 0.8466], ["O", 0.1197, 0.9825, 0.8464], ["O", 0.3188, 0.4879, 0.7394], ["O", 0.9624, 0.5577, 0.7507], ["O", 0.2661, 0.2056, 0.7586], ["O", 0.8192, 0.3449, 0.9147], ["O", 0.0631, 0.7218, 0.691], ["O", 0.0201, 0.6283, 0.8411], ["Pr", 0.1345, 0.9532, 0.6622], ["Hf", 0.6656, 0.141, 0.9334], ["O", 0.9762, 0.5096, 0.9637], ["O", 0.3176, 0.6624, 0.9649], ["O", 0.1673, 0.8872, 0.7537], ["Pr", 0.7049, 0.7111, 0.8037], ["O", 0.8238, 0.6621, 0.9645], ["Pr", 0.5817, 0.2966, 0.7943], ["O", 0.841, 0.3854, 0.8058], ["Hf", 0.5497, 0.4938, 0.8652], ["Pr", 0.5232, 0.2669, 0.6622], ["O", 0.6146, 0.8466, 0.7809], ["Pr", 0.9028, 0.1207, 0.6625], ["O", 0.8168, 0.1776, 0.6281], ["Pr", 0.1917, 0.6212, 0.732], ["O", 0.3188, 0.1577, 0.6318], ["O", 0.2084, 0.8359, 0.878], ["O", 0.8318, 0.1617, 0.8503], ["Pr", 0.0792, 0.1817, 0.7306], ["O", 0.5316, 0.4834, 0.7764], ["Pr", 0.3713, 0.0808, 0.8608], ["O", 0.2037, 0.6243, 0.7899], ["O", 0.8634, 0.6683, 0.6355], ["Pr", 0.6899, 0.9031, 0.8653], ["O", 0.0363, 0.441, 0.691], ["O", 0.0181, 0.5013, 0.63], ["Hf", 0.7964, 0.5111, 0.9333], ["O", 0.4666, 0.8829, 0.8432], ["Pr", 0.3851, 0.062, 0.736], ["Pr", 0.4275, 0.8859, 0.7936], ["Hf", 0.9458, 0.5476, 0.6653], ["O", 0.1441, 0.3097, 0.6319], ["O", 0.5724, 0.3164, 0.7372], ["Pr", 0.0973, 0.4463, 0.9305], ["O", 0.0822, 0.4068, 0.8784], ["O", 0.662, 0.333, 0.9628], ["O", 0.5165, 0.0423, 0.63], ["O", 0.4662, 0.5429, 0.8297], ["Pr", 0.5142, 0.7039, 0.9331], ["O", 0.4185, 0.3854, 0.6917], ["O", 0.4981, 0.4955, 0.6342], ["O", 0.9088, 0.9177, 0.8876], ["O", 0.9822, 0.2897, 0.7561], ["Pr", 0.8439, 0.3758, 0.8603], ["O", 0.846, 0.9396, 0.8234], ["Pr", 0.0692, 0.1733, 0.8627], ["O", 0.1085, 0.2251, 0.8138], ["Pr", 0.4227, 0.8629, 0.6608], ["Pr", 0.2904, 0.89, 0.9279], ["O", 0.9451, 0.6852, 0.9089], ["O", 0.1349, 0.8351, 0.9655], ["O", 0.6717, 0.8497, 0.6347], ["Hf", 0.501, 0.4625, 0.7321], ["O", 0.5088, 0.0039, 0.9638], ["O", 0.3743, 0.0754, 0.8078], ["O", 0.3348, 0.6579, 0.6315], ["Hf", 0.9876, 0.7864, 0.8675], ["Pr", 0.3909, 0.2829, 0.9286], ["O", 0.3245, 0.141, 0.9669], ["O", 0.4069, 0.8448, 0.7376], ["O", 0.9277, 0.7281, 0.7904], ["O", 0.9891, 0.0001, 0.6313], ["O", 0.2849, 0.6666, 0.9108], ["Pr", 0.6357, 0.8733, 0.7303], ["O", 0.6297, 0.4777, 0.9086], ["O", 0.4922, 0.1291, 0.9108], ["O", 0.6982, 0.3608, 0.63], ["Pr", 0.8046, 0.3182, 0.728], ["O", 0.4919, 0.5019, 0.9636], ["O", 0.6989, 0.8439, 0.9651], ["Pr", 0.8445, 0.1255, 0.7958], ["O", 0.4894, 0.7121, 0.6866], ["O", 0.3669, 0.0352, 0.6869], ["Hf", 0.9954, 0.585, 0.796], ["O", 0.9725, 0.9657, 0.6974], ["O", 0.7647, 0.4547, 0.6879], ["Pr", 0.6718, 0.6729, 0.6649], ["O", 0.1818, 0.0399, 0.9155], ["O", 0.6733, 0.6578, 0.7231], ["O", 0.6542, 0.9767, 0.9117], ["O", 0.9308, 0.989, 0.7599], ["O", 0.8256, 0.1704, 0.9634], ["O", 0.7682, 0.6554, 0.8532], ["Pr", 0.1111, 0.003, 0.7951], ["O", 0.5241, 0.6577, 0.8843], ["O", 0.1697, 0.3248, 0.9629], ["O", 0.755, 0.0967, 0.7046]]}, "structure_after_r2scan": {"lattice_angstrom": [[9.228, 5.328, 0.0], [-9.228, 5.328, 0.0], [0.0, 0.0, 46.024]], "sites_fractional": [["Si", 0.003, 0.4976, 0.5944], ["Si", 0.1753, 0.8306, 0.5957], ["Si", 0.9988, 0.0003, 0.596], ["Si", 0.1629, 0.3283, 0.5963], ["Si", 0.3337, 0.6641, 0.5954], ["Si", 0.3322, 0.1656, 0.5963], ["Si", 0.5019, 0.4989, 0.5966], ["Si", 0.6679, 0.8359, 0.5976], ["Si", 0.5059, 0.0112, 0.5948], ["Si", 0.6738, 0.3383, 0.5942], ["Si", 0.8433, 0.6661, 0.5983], ["Si", 0.8298, 0.1668, 0.5937], ["C", 0.1694, 0.6644, 0.5812], ["C", 0.3348, 0.0013, 0.5817], ["C", 0.1662, 0.1653, 0.5823], ["C", 0.3337, 0.497, 0.5829], ["C", 0.5013, 0.8359, 0.5833], ["C", 0.5006, 0.333, 0.5825], ["C", 0.6719, 0.6678, 0.5846], ["C", 0.8326, 0.9989, 0.582], ["C", 0.6688, 0.171, 0.5798], ["C", 0.8396, 0.5041, 0.5813], ["C", 0.0053, 0.8342, 0.5838], ["C", 0.0007, 0.3312, 0.5813], ["Si", 0.1672, 0.6664, 0.5406], ["Si", 0.3333, 0.0003, 0.5409], ["Si", 0.1665, 0.1664, 0.5411], ["Si", 0.333, 0.499, 0.5413], ["Si", 0.5003, 0.8339, 0.5414], ["Si", 0.4996, 0.333, 0.5412], ["Si", 0.6682, 0.6669, 0.542], ["Si", 0.8329, 0.9993, 0.541], ["Si", 0.6668, 0.1674, 0.5399], ["Si", 0.8346, 0.5014, 0.5407], ["Si", 0.0008, 0.8331, 0.5416], ["Si", 0.0003, 0.3329, 0.5406], ["C", 0.1667, 0.5, 0.5272], ["C", 0.3333, 0.8333, 0.5272], ["C", 0.1667, 1.0, 0.5272], ["C", 0.3333, 0.3333, 0.5272], ["C", 0.5, 0.6667, 0.5272], ["C", 0.5, 0.1667, 0.5272], ["C", 0.6667, 0.5, 0.5272], ["C", 0.8333, 0.8333, 0.5272], ["C", 0.6667, 1.0, 0.5272], ["C", 0.8333, 0.3333, 0.5272], ["C", 0.0, 0.6667, 0.5272], ["C", 0.0, 0.1667, 0.5272], ["Si", 0.1667, 0.5, 0.486], ["Si", 0.3333, 0.8333, 0.486], ["Si", 0.1667, 1.0, 0.486], ["Si", 0.3333, 0.3333, 0.486], ["Si", 0.5, 0.6667, 0.486], ["Si", 0.5, 0.1667, 0.486], ["Si", 0.6667, 0.5, 0.486], ["Si", 0.8333, 0.8333, 0.486], ["Si", 0.6667, 1.0, 0.486], ["Si", 0.8333, 0.3333, 0.486], ["Si", 0.0, 0.6667, 0.486], ["Si", 0.0, 0.1667, 0.486], ["C", 0.1667, 0.6667, 0.4723], ["C", 0.3333, 0.0, 0.4723], ["C", 0.1667, 0.1667, 0.4723], ["C", 0.3333, 0.5, 0.4723], ["C", 0.5, 0.8333, 0.4723], ["C", 0.5, 0.3333, 0.4723], ["C", 0.6667, 0.6667, 0.4723], ["C", 0.8333, 0.0, 0.4723], ["C", 0.6667, 0.1667, 0.4723], ["C", 0.8333, 0.5, 0.4723], ["C", 0.0, 0.8333, 0.4723], ["C", 0.0, 0.3333, 0.4723], ["Si", 0.1667, 0.6667, 0.4313], ["Si", 0.3333, 0.0, 0.4313], ["Si", 0.1667, 0.1667, 0.4313], ["Si", 0.3333, 0.5, 0.4313], ["Si", 0.5, 0.8333, 0.4313], ["Si", 0.5, 0.3333, 0.4313], ["Si", 0.6667, 0.6667, 0.4313], ["Si", 0.8333, 0.0, 0.4313], ["Si", 0.6667, 0.1667, 0.4313], ["Si", 0.8333, 0.5, 0.4313], ["Si", 0.0, 0.8333, 0.4313], ["Si", 0.0, 0.3333, 0.4313], ["C", 1.0, 0.5, 0.4178], ["C", 0.1667, 0.8333, 0.4178], ["C", 0.0, 0.0, 0.4178], ["C", 0.1667, 0.3333, 0.4178], ["C", 0.3333, 0.6667, 0.4178], ["C", 0.3333, 0.1667, 0.4178], ["C", 0.5, 0.5, 0.4178], ["C", 0.6667, 0.8333, 0.4178], ["C", 0.5, 1.0, 0.4178], ["C", 0.6667, 0.3333, 0.4178], ["C", 0.8333, 0.6667, 0.4178], ["C", 0.8333, 0.1667, 0.4178], ["Si", 1.0, 0.5, 0.3766], ["Si", 0.1667, 0.8333, 0.3766], ["Si", 0.0, 0.0, 0.3766], ["Si", 0.1667, 0.3333, 0.3766], ["Si", 0.3333, 0.6667, 0.3766], ["Si", 0.3333, 0.1667, 0.3766], ["Si", 0.5, 0.5, 0.3766], ["Si", 0.6667, 0.8333, 0.3766], ["Si", 0.5, 1.0, 0.3766], ["Si", 0.6667, 0.3333, 0.3766], ["Si", 0.8333, 0.6667, 0.3766], ["Si", 0.8333, 0.1667, 0.3766], ["C", 0.1667, 0.6667, 0.3629], ["C", 0.3333, 0.0, 0.3629], ["C", 0.1667, 0.1667, 0.3629], ["C", 0.3333, 0.5, 0.3629], ["C", 0.5, 0.8333, 0.3629], ["C", 0.5, 0.3333, 0.3629], ["C", 0.6667, 0.6667, 0.3629], ["C", 0.8333, 0.0, 0.3629], ["C", 0.6667, 0.1667, 0.3629], ["C", 0.8333, 0.5, 0.3629], ["C", 0.0, 0.8333, 0.3629], ["C", 0.0, 0.3333, 0.3629], ["H", 0.1667, 0.6667, 0.3397], ["H", 0.3333, 0.0, 0.3397], ["H", 0.1667, 0.1667, 0.3397], ["H", 0.3333, 0.5, 0.3397], ["H", 0.5, 0.8333, 0.3397], ["H", 0.5, 0.3333, 0.3397], ["H", 0.6667, 0.6667, 0.3397], ["H", 0.8333, 0.0, 0.3397], ["H", 0.6667, 0.1667, 0.3397], ["H", 0.8333, 0.5, 0.3397], ["H", 0.0, 0.8333, 0.3397], ["H", 0.0, 0.3333, 0.3397], ["Si", 0.9941, 0.5023, 0.9987], ["Si", 0.1615, 0.8331, 0.9996], ["Si", 0.9988, 0.0019, 0.0093], ["Si", 0.166, 0.3332, 0.9976], ["Si", 0.3281, 0.6639, 0.9996], ["Si", 0.3325, 0.1599, 0.0004], ["Si", 0.4948, 0.4992, 0.998], ["Si", 0.6725, 0.8339, 0.9991], ["Si", 0.4999, 0.9979, 0.999], ["Si", 0.6618, 0.3314, 0.9986], ["Si", 0.8252, 0.662, 0.9998], ["Si", 0.8323, 0.1707, 0.9984], ["C", 0.162, 0.6667, 0.0131], ["C", 0.332, 0.9947, 0.0139], ["C", 0.1675, 0.168, 0.0137], ["C", 0.3297, 0.4978, 0.0131], ["C", 0.5012, 0.8317, 0.0123], ["C", 0.497, 0.3326, 0.0126], ["C", 0.6627, 0.6643, 0.0134], ["C", 0.8326, 0.0043, 0.0139], ["C", 0.6647, 0.1666, 0.0129], ["C", 0.8281, 0.4981, 0.0134], ["C", 0.9938, 0.831, 0.0139], ["C", 0.9997, 0.3355, 0.0119], ["Si", 0.1662, 0.6666, 0.0542], ["Si", 0.334, 0.9985, 0.0545], ["Si", 0.1677, 0.1682, 0.0555], ["Si", 0.3326, 0.4996, 0.054], ["Si", 0.4999, 0.8324, 0.0539], ["Si", 0.5002, 0.3336, 0.054], ["Si", 0.6648, 0.6652, 0.0543], ["Si", 0.8323, 0.0009, 0.0556], ["Si", 0.6663, 0.1672, 0.0541], ["Si", 0.8317, 0.4989, 0.0543], ["Si", 0.9988, 0.832, 0.0557], ["Si", 0.0003, 0.3346, 0.0537], ["C", 0.1667, 0.5, 0.0683], ["C", 0.3333, 0.8333, 0.0683], ["C", 0.1667, 1.0, 0.0683], ["C", 0.3333, 0.3333, 0.0683], ["C", 0.5, 0.6667, 0.0683], ["C", 0.5, 0.1667, 0.0683], ["C", 0.6667, 0.5, 0.0683], ["C", 0.8333, 0.8333, 0.0683], ["C", 0.6667, 1.0, 0.0683], ["C", 0.8333, 0.3333, 0.0683], ["C", 0.0, 0.6667, 0.0683], ["C", 0.0, 0.1667, 0.0683], ["Si", 0.1667, 0.5, 0.1094], ["Si", 0.3333, 0.8333, 0.1094], ["Si", 0.1667, 1.0, 0.1094], ["Si", 0.3333, 0.3333, 0.1094], ["Si", 0.5, 0.6667, 0.1094], ["Si", 0.5, 0.1667, 0.1094], ["Si", 0.6667, 0.5, 0.1094], ["Si", 0.8333, 0.8333, 0.1094], ["Si", 0.6667, 1.0, 0.1094], ["Si", 0.8333, 0.3333, 0.1094], ["Si", 0.0, 0.6667, 0.1094], ["Si", 0.0, 0.1667, 0.1094], ["C", 0.1667, 0.6667, 0.1231], ["C", 0.3333, 0.0, 0.1231], ["C", 0.1667, 0.1667, 0.1231], ["C", 0.3333, 0.5, 0.1231], ["C", 0.5, 0.8333, 0.1231], ["C", 0.5, 0.3333, 0.1231], ["C", 0.6667, 0.6667, 0.1231], ["C", 0.8333, 0.0, 0.1231], ["C", 0.6667, 0.1667, 0.1231], ["C", 0.8333, 0.5, 0.1231], ["C", 0.0, 0.8333, 0.1231], ["C", 0.0, 0.3333, 0.1231], ["Si", 0.1667, 0.6667, 0.1641], ["Si", 0.3333, 0.0, 0.1641], ["Si", 0.1667, 0.1667, 0.1641], ["Si", 0.3333, 0.5, 0.1641], ["Si", 0.5, 0.8333, 0.1641], ["Si", 0.5, 0.3333, 0.1641], ["Si", 0.6667, 0.6667, 0.1641], ["Si", 0.8333, 0.0, 0.1641], ["Si", 0.6667, 0.1667, 0.1641], ["Si", 0.8333, 0.5, 0.1641], ["Si", 0.0, 0.8333, 0.1641], ["Si", 0.0, 0.3333, 0.1641], ["C", 1.0, 0.5, 0.1777], ["C", 0.1667, 0.8333, 0.1777], ["C", 0.0, 0.0, 0.1777], ["C", 0.1667, 0.3333, 0.1777], ["C", 0.3333, 0.6667, 0.1777], ["C", 0.3333, 0.1667, 0.1777], ["C", 0.5, 0.5, 0.1777], ["C", 0.6667, 0.8333, 0.1777], ["C", 0.5, 1.0, 0.1777], ["C", 0.6667, 0.3333, 0.1777], ["C", 0.8333, 0.6667, 0.1777], ["C", 0.8333, 0.1667, 0.1777], ["Si", 1.0, 0.5, 0.2188], ["Si", 0.1667, 0.8333, 0.2188], ["Si", 0.0, 0.0, 0.2188], ["Si", 0.1667, 0.3333, 0.2188], ["Si", 0.3333, 0.6667, 0.2188], ["Si", 0.3333, 0.1667, 0.2188], ["Si", 0.5, 0.5, 0.2188], ["Si", 0.6667, 0.8333, 0.2188], ["Si", 0.5, 1.0, 0.2188], ["Si", 0.6667, 0.3333, 0.2188], ["Si", 0.8333, 0.6667, 0.2188], ["Si", 0.8333, 0.1667, 0.2188], ["C", 0.1667, 0.6667, 0.2325], ["C", 0.3333, 0.0, 0.2325], ["C", 0.1667, 0.1667, 0.2325], ["C", 0.3333, 0.5, 0.2325], ["C", 0.5, 0.8333, 0.2325], ["C", 0.5, 0.3333, 0.2325], ["C", 0.6667, 0.6667, 0.2325], ["C", 0.8333, 0.0, 0.2325], ["C", 0.6667, 0.1667, 0.2325], ["C", 0.8333, 0.5, 0.2325], ["C", 0.0, 0.8333, 0.2325], ["C", 0.0, 0.3333, 0.2325], ["H", 0.1667, 0.6667, 0.2558], ["H", 0.3333, 0.0, 0.2558], ["H", 0.1667, 0.1667, 0.2558], ["H", 0.3333, 0.5, 0.2558], ["H", 0.5, 0.8333, 0.2558], ["H", 0.5, 0.3333, 0.2558], ["H", 0.6667, 0.6667, 0.2558], ["H", 0.8333, 0.0, 0.2558], ["H", 0.6667, 0.1667, 0.2558], ["H", 0.8333, 0.5, 0.2558], ["H", 0.0, 0.8333, 0.2558], ["H", 0.0, 0.3333, 0.2558], ["Pr", 0.2683, 0.6599, 0.8628], ["O", 0.3569, 0.3062, 0.8766], ["O", 0.6286, 0.1256, 0.7691], ["Pr", 0.9673, 0.899, 0.9361], ["Pr", 0.9613, 0.7817, 0.7345], ["Pr", 0.3053, 0.4844, 0.665], ["Pr", 0.3037, 0.4308, 0.791], ["O", 0.1949, 0.8212, 0.6312], ["O", 0.6031, 0.3325, 0.8472], ["O", 0.1246, 0.9847, 0.8469], ["O", 0.3308, 0.4828, 0.7385], ["O", 0.974, 0.5623, 0.7498], ["O", 0.2776, 0.2028, 0.7611], ["O", 0.8256, 0.345, 0.9139], ["O", 0.0653, 0.7334, 0.6913], ["O", 0.0312, 0.6262, 0.8408], ["Pr", 0.1447, 0.959, 0.6616], ["Hf", 0.6691, 0.1422, 0.9332], ["O", 0.976, 0.5069, 0.9632], ["O", 0.3174, 0.6584, 0.9645], ["O", 0.1865, 0.8837, 0.7581], ["Pr", 0.7145, 0.7142, 0.8043], ["O", 0.8255, 0.661, 0.9641], ["Pr", 0.5849, 0.2972, 0.7952], ["O", 0.8422, 0.3894, 0.8045], ["Hf", 0.5581, 0.495, 0.8657], ["Pr", 0.5319, 0.2655, 0.6627], ["O", 0.632, 0.8584, 0.7806], ["Pr", 0.9354, 0.149, 0.6622], ["O", 0.8123, 0.1638, 0.6286], ["Pr", 0.2074, 0.622, 0.733], ["O", 0.3246, 0.161, 0.6322], ["O", 0.2159, 0.8407, 0.8776], ["O", 0.8337, 0.1628, 0.8491], ["Pr", 0.0874, 0.1847, 0.7333], ["O", 0.5501, 0.4908, 0.7762], ["Pr", 0.3732, 0.0921, 0.862], ["O", 0.216, 0.6209, 0.7892], ["O", 0.8627, 0.6662, 0.6353], ["Pr", 0.6908, 0.902, 0.8657], ["O", 0.0856, 0.4697, 0.6892], ["O", 0.0106, 0.4946, 0.6297], ["Hf", 0.8024, 0.5094, 0.9335], ["O", 0.4756, 0.8613, 0.8412], ["Pr", 0.3944, 0.064, 0.7365], ["Pr", 0.433, 0.8841, 0.793], ["Hf", 0.9639, 0.5529, 0.6661], ["O", 0.1492, 0.3163, 0.6324], ["O", 0.5794, 0.3198, 0.736], ["Pr", 0.1075, 0.4552, 0.9305], ["O", 0.0898, 0.4053, 0.8788], ["O", 0.6617, 0.3312, 0.9622], ["O", 0.5168, 0.0412, 0.6298], ["O", 0.4785, 0.5393, 0.8292], ["Pr", 0.5163, 0.711, 0.9334], ["O", 0.4691, 0.4235, 0.6891], ["O", 0.5, 0.4978, 0.6329], ["O", 0.9101, 0.9146, 0.8881], ["O", 0.9909, 0.2965, 0.7587], ["Pr", 0.8515, 0.3801, 0.8598], ["O", 0.8561, 0.9417, 0.8253], ["Pr", 0.0669, 0.1705, 0.8621], ["O", 0.1176, 0.2266, 0.8136], ["Pr", 0.422, 0.8606, 0.66], ["Pr", 0.2962, 0.8976, 0.9278], ["O", 0.9501, 0.6876, 0.9091], ["O", 0.1343, 0.8352, 0.965], ["O", 0.664, 0.837, 0.6337], ["Hf", 0.5233, 0.4758, 0.7318], ["O", 0.5081, 0.001, 0.9631], ["O", 0.3854, 0.075, 0.8093], ["O", 0.3331, 0.6565, 0.6314], ["Hf", 0.9945, 0.7904, 0.8679], ["Pr", 0.4001, 0.2864, 0.9286], ["O", 0.3212, 0.1374, 0.9662], ["O", 0.4194, 0.8501, 0.7373], ["O", 0.9323, 0.7261, 0.7902], ["O", 0.9915, 0.0028, 0.632], ["O", 0.2919, 0.6753, 0.9112], ["Pr", 0.6483, 0.8799, 0.7296], ["O", 0.6363, 0.4745, 0.9084], ["O", 0.495, 0.1321, 0.9109], ["O", 0.6917, 0.3577, 0.6287], ["Pr", 0.809, 0.3164, 0.7312], ["O", 0.4917, 0.5032, 0.9625], ["O", 0.7089, 0.8471, 0.9646], ["Pr", 0.8491, 0.1216, 0.7962], ["O", 0.4969, 0.7222, 0.6875], ["O", 0.3753, 0.0369, 0.6872], ["Hf", 0.0038, 0.5856, 0.7952], ["O", 0.0156, 0.9981, 0.6984], ["O", 0.7854, 0.4279, 0.6871], ["Pr", 0.6745, 0.6706, 0.6636], ["O", 0.1857, 0.0419, 0.9139], ["O", 0.6973, 0.6729, 0.7228], ["O", 0.6503, 0.9741, 0.9117], ["O", 0.9419, 0.9854, 0.7609], ["O", 0.8255, 0.1681, 0.9631], ["O", 0.7769, 0.6537, 0.8529], ["Pr", 0.1236, 0.0055, 0.7961], ["O", 0.5322, 0.6575, 0.8851], ["O", 0.1672, 0.3225, 0.9621], ["O", 0.792, 0.1089, 0.7069]]}, "definitions": "The barrier for holes is the channel's valence edge less the insulator's, and that for electrons is the insulator's conduction edge less the channel's. By our own rule, the glass's valence edge passes over one filled level for every 20 anions, which in oxides usually puts it 0.2 to 0.7 eV under the highest, and with nitrogen can put it further. Its conduction edge passes over up to as many empty levels that are spread over fewer than ten atoms.", "notes_on_the_results": {"caveats": ["Half or more of this design's stacks partly crystallised, so its mean barriers aren't those of a wholly amorphous insulator."]}, "run_times": ["r²SCAN and HSE06 on the channel's crystal in our DFT code (8 atoms): 8 s on 16 vCPUs (Intel Xeon).", "melt, quench and vibrations of the glass with PET-MAD, 6 runs (91 atoms): 1,453 to 1,594 s each on 4 vCPUs (AMD EPYC).", "r²SCAN relaxation of the glass in our DFT code, 6 runs (91 atoms): 273 to 526 s each on 16 vCPUs (AMD EPYC, Intel Xeon).", "levels of the glass in our DFT code, once with HSE06 and twice with dielectric-dependent PBE0, 6 runs (91 atoms): 202 to 621 s each on 16 vCPUs (AMD EPYC, Intel Xeon).", "melt and quench of the insulator on the channel with PET-MAD, 10 runs (271 atoms): 1,224 to 1,669 s each on 16 vCPUs (AMD EPYC).", "r²SCAN relaxation of the stack in our DFT code, 10 runs (367 atoms): 248 to 739 s each on 16 vCPUs (AMD EPYC, Intel Xeon)."]}